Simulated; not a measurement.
{"formula": "CsErZnSe3", "space_group": "Cmcm", "property": "band gap under pressure", "method": {"name": "r²SCAN+rVV10, from cells of slightly less and more volume with the shape and atoms relaxed, at 0 K", "program": "our DFT code", "known_error": "In our tests of r²SCAN on nine mostly stiff crystals without moments, the gap's dE/d ln V was on average 1.0 eV from the measured one and its dE/dP 7 meV per GPa, though a soft crystal's error per GPa can be many times that; none of those tests used our PAW files with 4f in the core."}, "notes": ["With 4f held in the core, the band edges are those of the other electrons, and the real crystal may have a 4f level between them.", "The remaining notes are on the crystal's structure and ground state.", "Er is calculated as trivalent, with its 4f electrons held in the core, so their moment and levels are left out. Its PAW file is pslibrary's, regenerated with an added f projector that was set by agreement with VASP.", "The gap in r²SCAN+rVV10 is usually too narrow, but the 4f levels that are left out, above all Pr's and Tb's, can really lie inside a wide gap, and make the real one narrower still."], "caution": "Some of these results are doubtful; see the notes after them.", "values": {"gap_slope_with_pressure_meV_per_GPa": -69.8, "gap_slope_with_log_volume_eV": 2.01, "least_direct_gap_slope_with_log_volume_eV": 0.25, "hydrostatic_bulk_modulus_GPa": 28.9}, "structure": {"cell": {"a": 4.092, "b": 15.799, "c": 10.8}, "sites": [["Cs", "4c", 0, 0.2587, 0.25], ["Er", "4a", 0, 0, 0], ["Zn", "4c", 0, 0.5407, 0.25], ["Se", "4c", 0, 0.946, 0.25], ["Se", "8f", 0, 0.3817, 0.5564]], "relaxed_in": "r²SCAN+rVV10", "starting_structure": "a measured one from the Crystallography Open Database"}, "ground_state": {"method": "r²SCAN+rVV10", "program": "our DFT code", "energy_above_hull_meV_per_atom": 0, "band_gap_eV": 2.57, "magnetic_order_without_4f_moments": "none"}, "notes_on_the_results": {"notes": ["With 2% less and more volume (steps of 0.02 in ln V), and the shape and atoms relaxed, the pressure changes by +0.61 and −0.55 GPa, which is a bulk modulus of 28.9 GPa. Each 1% of volume changes a by 0.23%, b by 0.56% and c by 0.21%.", "The r²SCAN+rVV10 gap changes by −41 meV when squeezed and by +39 meV when stretched, so dE/d ln V is 2.01 eV and dE/dP is −69.8 meV per GPa.", "The least direct gap changes by −7 meV when squeezed and by +3 meV when stretched, so its dE/d ln V is 0.25 eV and its dE/dP is −8.5 meV per GPa. The two sides differ, so that slope is rough.", "A slope of under 1 eV in the volume is within the method's error, so even its sign is unsure."]}, "run_times": {"this_property": ["Our DFT code, r²SCAN+rVV10 relaxation in a fixed cell, 6 runs (12 atoms, 120 k-points): from 11 s (1 step) to 24 s (4 steps) on 16 vCPUs (AMD EPYC), summing to 1.7 min.", "Our DFT code, r²SCAN+rVV10 single point with band energies, 3 runs (12 atoms, 48 k-points, bands at 54 k-points): 9 to 11 s each on 16 vCPUs (AMD EPYC), summing to 30 s.", "Together these used 35 vCPU-minutes."]}}